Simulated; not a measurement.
{"formula": "BaPtGe2", "space_group": "Cmcm", "property": "relaxed structure and formation energy", "method": {"name": "r²SCAN", "program": "our DFT code", "known_error": "On alloys and other crystals with few anions or none in our tests, it missed measured formation enthalpies by 0.05 eV per atom and volumes by 1.5% on average. Its competing phases and elements may have used any of our builds. Put on one zero, their energies agreed within 0.13 meV per atom in nine of ten, but about one magnetic run in fifty ended in another state."}, "notes": ["A learned potential took the relaxation's first steps, and DFT finished it. No distortion of lower symmetry was looked for, except any that an order of spins or orbitals brings, so the crystal may be unstable against one.", "The values with spin–orbit coupling rest on a further run, with no atom moved. All the others leave it out. In our tests on six compounds, our DFT code and VASP differed by 0.01 eV per atom on average in the coupling's effect on the formation energy.", "The hull is built from a list of measured and predicted phases of these elements, in the same method. Most of those were relaxed by a learned potential and then loosely by DFT, which in a few left the potential's cell as it was.", "In our tests the cohesive energies of 22 transition metals missed by 0.4 eV per atom on average, and a compound carries its elements' errors in proportion.", "The states at the Fermi level are averaged over about 0.1 eV.", "A label such as Ge1 counts that element's sites, in the structure's order.", "The formation energy is relative to bcc Ba, fcc Pt and diamond Ge."], "structure": {"cell": {"a": 4.724, "b": 17.893, "c": 4.426}, "sites": [["Ba", "4c", 0, 0.1073, 0.25], ["Pt", "4c", 0, 0.3171, 0.25], ["Ge", "4c", 0, 0.4594, 0.25], ["Ge", "4c", 0, 0.7505, 0.25]], "relaxed_in": "r²SCAN", "before_relaxation": {"source": "a calculated one from the Alexandria database", "space_group": "Cmcm", "cell": {"a": 4.759, "b": 18.103, "c": 4.445}, "sites": [["Ba", "4c", 0, 0.1066, 0.25], ["Pt", "4c", 0, 0.3182, 0.25], ["Ge", "4c", 0, 0.4593, 0.25], ["Ge", "4c", 0, 0.7511, 0.25]]}}, "values": {"formation_energy_eV_per_atom": -0.767, "energy_above_hull_meV_per_atom": 39, "cohesive_energy_eV_per_atom": 4.64, "band_gap_eV": 0.0, "states_at_fermi_level_per_eV_per_atom": 0.52, "unenhanced_sommerfeld_coefficient_mJ_per_K2_per_mol_of_atoms": 1.23, "density_g_per_cm3": 8.48, "volume_Å3_per_atom": 23.38, "magnetic_order": "none", "formation_energy_with_spin_orbit_eV_per_atom": -0.756, "band_gap_with_spin_orbit_eV": 0.0, "states_at_fermi_level_with_spin_orbit_per_eV_per_atom": 0.49, "dimensions_of_bonding": 3, "is_polar": false, "nearest_neighbours_Å": {"Pt–Ge": 2.52, "Ba–Ge": 3.37}, "neighbours": {"Ba": "10 Ge at 3.37 to 3.55 Å and 4 Pt at 3.51 Å", "Pt": "5 Ge (2 at 2.52, 1 at 2.55 and 2 at 2.65 Å) and 4 Ba at 3.51 Å", "Ge1": "1 Pt at 2.55 Å, 2 Ge at 2.65 Å and 6 Ba (4 at 3.45 and 2 at 3.55 Å)", "Ge2": "4 Pt (2 at 2.52 and 2 at 2.65 Å), 4 Ge at 3.24 Å and 4 Ba (2 at 3.37 and 2 at 3.48 Å)"}, "lowest_mixture_of_other_formulas": [{"formula": "BaPtGe3", "space_group": "I4mm", "share_of_atoms": 0.625, "formation_energy_eV_per_atom": -0.676, "structure_is_from": "the Materials Project"}, {"formula": "BaPtGe", "space_group": "P2_13", "share_of_atoms": 0.375, "formation_energy_eV_per_atom": -1.021, "structure_is_from": "the Materials Project"}], "energy_above_that_mixture_meV_per_atom": 39}, "notes_on_the_results": {"notes": ["Learned potentials relaxed some other structures of this formula and put them higher, and DFT didn't calculate them. The nearest is in space group Immm, and is estimated to lie about 100 meV per atom higher.", "The relaxed crystal is itself among the listed phases, one from Alexandria.", "No lower state came from starting with parallel or opposed spins."]}, "run_times": {"relaxation_and_ground_state": ["The learned potential PET-MAD, first guess at the structure, which DFT may not use (8 atoms): 12 s on 4 vCPUs (AMD EPYC).", "Our DFT code, r²SCAN single point, 11 runs: from 5 s (8 atoms, 160 k-points, light settings) to 60 s (16 atoms, 80 k-points, spin-polarised, light settings) on 4 vCPUs, summing to 4.6 min.", "Our DFT code, r²SCAN single point (16 atoms, 98 k-points, spin-polarised, light settings): 13 s on 16 vCPUs (AMD EPYC).", "Our DFT code, r²SCAN relaxation, 2 runs (8 atoms): 19 s (448 k-points, 3 steps) and 20 s (224 k-points, 4 steps) on 4 vCPUs.", "Our DFT code, r²SCAN single point with band energies (8 atoms, 280 k-points, bands at 220 k-points): 7 s on 16 vCPUs (AMD EPYC).", "Our DFT code, r²SCAN single point with density of states (8 atoms, 100 k-points, 800-point k-mesh for the density of states): 28 s on 4 vCPUs (Intel Xeon 6975P-C).", "Our DFT code, r²SCAN+SOC single point with density of states (8 atoms, 100 k-points, 800-point k-mesh for the density of states): 4 s on one H100 GPU.", "Together these used 29 vCPU-minutes and 4 s of an H100."]}}